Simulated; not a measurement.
{"formula": "BaSr3Ni", "space_group": "Pmn2_1", "property": "plasma frequency and Fermi velocity", "method": {"name": "r²SCAN+rVV10", "program": "The DFT code and BoltzTraP2 26.3.1", "known_error": "In our tests on 28 metals, its plasma frequencies missed the measured ones by 13% in the median and were mostly too high, most of all in the magnets Fe and FeSn, at 1.7 and 2.6 times the measured."}, "notes": ["BoltzTraP2 interpolated the bands from 225 irreducible k-points. The sums over the Fermi surface are at 300 K, without spin–orbit coupling. The plasma frequency is Drude's, unscreened. All electrons are taken to have one mean free path λ, which isn't calculated. Correlations that make electrons heavier are left out.", "These are the figures of the magnetic order that is given, and can change much with that order."], "caution": "The crystal's structure or ground state is in some doubt; see the notes after the results.", "structure": {"cell": {"a": 8.553, "b": 7.414, "c": 7.104}, "sites": [["Ba", "2a", 0, 0.1733, 0], ["Sr", "2a", 0, 0.8175, 0.4784], ["Sr", "4b", 0.2496, 0.3419, 0.4877], ["Ni", "2a", 0, 0.4976, 0.2352]], "relaxed_in": "r²SCAN+rVV10", "starting_structure": "a calculated one from the Alexandria database"}, "values": {"plasma_frequency_eV": 1.67, "rms_fermi_velocity_1e5_m_per_s": 2.72, "resistivity_times_mean_free_path_1e-16_ohm_m2": 53.1, "lowest_plasma_frequency_eV": 1.36, "highest_plasma_frequency_eV": 2.04, "resistivity_times_mean_free_path_along_best_axis_1e-16_ohm_m2": 37.2, "resistivity_times_mean_free_path_along_worst_axis_1e-16_ohm_m2": 73.3, "spin_polarisation_of_current_percent": -30}, "ground_state": {"method": "r²SCAN+rVV10", "program": "dft", "energy_above_hull_meV_per_atom": 56, "magnetic_order": "ferromagnetic"}, "notes_on_the_results": {"notes": ["The plasma frequency is 2.04 eV along c, 1.53 along a and 1.36 along b, with a root mean square of 1.67.", "The resistivity times λ is 37.2 × 10⁻¹⁶ Ω m² along c, 62.7 along a and 73.3 along b, with a harmonic mean of 53.1.", "The mean plasma frequency is 0.98 eV for the majority spin and 1.35 eV for the minority spin, which add in squares. In these sums the two spins have 0.32 and 0.33 states per eV and atom, with root-mean-square velocities of 2.28 and 3.08 × 10⁵ m/s. With one relaxation time, the current's spin polarisation is 30%, in favour of the minority spin.", "The remaining notes are on the crystal's structure and ground state.", "DFT often gives a metal weak moments that the real one lacks, so this one's may not be real."]}, "run_times": {"this_property": ["r²SCAN+rVV10 single point with band energies, 5 runs (10 atoms, 200 k-points, spin-polarised): from 93 s (bands at 39 k-points) to 6.8 min (bands at 320 k-points) on 16 vCPUs (Intel Xeon), summing to 22 min.", "BoltzTraP2, band interpolation and Boltzmann transport, 3 runs (10 atoms): from 3 s (15 bands, 39 irreducible k-points) to 4 s (14 bands, 96 irreducible k-points) on 4 vCPUs (AMD EPYC), summing to 10 s.", "Together these used 5.7 vCPU-hours."]}}